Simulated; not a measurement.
{"formula": "Ga2BiAs", "space_group": "I-42d", "property": "relaxed structure and formation energy", "method": {"name": "r²SCAN+rVV10", "program": "our DFT code", "known_error": "On compounds with a large volume per atom in our tests, it missed measured formation enthalpies by 0.06 eV per atom and volumes by 1.7% on average. Its competing phases and elements may have used one too. Put on one zero, their energies agreed within 0.13 meV per atom in nine of ten, but about one magnetic run in fifty ended in another state."}, "notes": ["A learned potential took the relaxation's first steps, and DFT finished it. No distortion of lower symmetry was looked for, except any that an order of spins or orbitals brings, so the crystal may be unstable against one.", "The hull is built from a list of measured and predicted phases of these elements, in the same method. Most of those were relaxed by a learned potential and then loosely by DFT, which in a few left the potential's cell as it was.", "Without spin–orbit coupling, which lowers free atoms of Tl, Pb, Bi and Po, the cohesive energy is too high."], "caution": "Some of these results are doubtful; see the notes after them.", "values": {"formation_energy_eV_per_atom": -0.187, "energy_above_hull_meV_per_atom": 33, "cohesive_energy_eV_per_atom": 3.1, "band_gap_eV": 0.0, "states_at_fermi_level_per_eV_per_atom": 0.001, "unenhanced_sommerfeld_coefficient_mJ_per_K2_per_mol_of_atoms": 0.003, "density_g_per_cm3": 6.6, "volume_Å3_per_atom": 26.61, "magnetic_order": "none", "formation_energy_with_spin_orbit_eV_per_atom": -0.17, "band_gap_with_spin_orbit_eV": 0.0, "states_at_fermi_level_with_spin_orbit_per_eV_per_atom": 0.002, "dimensions_of_bonding": 3, "is_polar": false, "nearest_neighbours_Å": {"Ga–As": 2.47, "Ga–Bi": 2.71}, "neighbours": {"Ga": "2 As at 2.47 Å and 2 Bi at 2.71 Å", "Bi": "4 Ga at 2.71 Å [tetrahedron, angles 107 to 114°]", "As": "4 Ga at 2.47 Å [AsGa₄ tetrahedron]"}, "shortest_distances_of_other_pairs_Å": {"Ga–Ga": 3.95}, "lowest_mixture_of_other_formulas": [{"formula": "GaAs", "space_group": "F-43m", "share_of_atoms": 0.5, "formation_energy_eV_per_atom": -0.441, "structure_is_from": "the Materials Project"}, {"formula": "Bi", "share_of_atoms": 0.25}, {"formula": "Ga", "share_of_atoms": 0.25}], "energy_above_that_mixture_meV_per_atom": 33}, "structure": {"cell": {"a": 5.99, "c": 11.867}, "sites": [["Ga", "8d", 0.2852, 0.25, 0.125], ["Bi", "4a", 0, 0, 0], ["As", "4b", 0, 0, 0.5]], "relaxed_in": "r²SCAN+rVV10", "before_relaxation": {"source": "a calculated one from the Alexandria database", "space_group": "I-42d", "cell": {"a": 6.107, "c": 12.095}, "sites": [["Ga", "8d", 0.2851, 0.25, 0.125], ["Bi", "4a", 0, 0, 0], ["As", "4b", 0, 0, 0.5]]}}, "notes_on_the_results": {"notes": ["The values with spin–orbit coupling rest on a further run, with no atom moved. All the others leave it out. In our tests on six compounds, our DFT code and VASP differed by 0.01 eV per atom on average in the coupling's effect on the formation energy. The coupling's change in the states at the Fermi level is only rough, above all near a band's edge, since its tetrahedra aren't corrected for the bands' curvature. The states vary steeply with energy near the Fermi level, so their average can be far from the density at that level itself.", "The states at the Fermi level are averaged over about 0.1 eV. The mesh of k-points doesn't resolve so few, so they and the Sommerfeld coefficient are only rough.", "The formation energy is relative to α-Ga, rhombohedral Bi and grey As.", "Another structure of this formula, one from the Materials Project in space group P-4m2, lies 35 meV per atom above the crystal.", "No moments survive from a start with parallel spins.", "Any gap is under 0.05 eV, as the valence and conduction bands touch or nearly do. They are at most 0.01 eV apart.", "With spin–orbit coupling any gap is at most 0.05 eV.", "Its bands, in r²SCAN+rVV10, touch or overlap only slightly, and that functional can close a real gap."]}, "run_times": {"relaxation_and_ground_state": ["Our DFT code, r²SCAN+rVV10 single point, 4 runs (8 atoms): from 9 s (75 k-points, light settings) to 16 s (75 k-points, spin-polarised, light settings) on 4 vCPUs, summing to 49 s.", "Our DFT code, r²SCAN+rVV10 relaxation (8 atoms, 5×5×5 k-mesh, 5 steps): 15 s on 4 vCPUs (Intel Xeon).", "Our DFT code, r²SCAN+rVV10 single point with band energies, 4 runs (8 atoms, 147 k-points): from 13 s (bands at 14 k-points) to 21 s (bands at 70 k-points) on 4 vCPUs, summing to 61 s.", "Our DFT code, r²SCAN+rVV10 single point with band energies (8 atoms, 147 k-points, bands at 302 k-points): 24 s on 16 vCPUs (AMD EPYC).", "Our DFT code, r²SCAN+rVV10 single point with density of states (8 atoms, 5×5×5 k-mesh, 10×10×10 k-mesh for the density of states): 13 s on 16 vCPUs (AMD EPYC).", "Our DFT code, r²SCAN+rVV10+SOC single point with density of states (8 atoms, 5×5×5 k-mesh, 10×10×10 k-mesh for the density of states): 47 s on 16 vCPUs (AMD EPYC).", "Our DFT code, r²SCAN+rVV10+SOC single point with band energies (8 atoms, 5×5×5 k-mesh, bands at 11 k-points): 11 s on 16 vCPUs (Intel Xeon).", "Together these used 34 vCPU-minutes."]}}